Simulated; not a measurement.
{"formula": "YFe6Sn6", "space_group": "P6/mmm", "property": "Mössbauer parameters", "of": {"nucleus": "119Sn"}, "method": {"name": "r²SCAN", "program": "dft", "known_error": "In our tests its isomer shifts missed 27 measured ones by 0.12 mm/s on average, and its splittings were typically a quarter off, and too large for tin(II)."}, "notes": ["The parameters are for atoms at rest. Velocities are for the γ ray of 23.87 keV. The splitting has the sign of eQVzz, for the excited level's tabulated quadrupole moment Q of −132 mb (Stone, IAEA, INDC(NDS)-0833, 2021). A site's number counts its element's sites in the structure's order.", "The hyperfine field rests on the calculated magnetic order, leaves out its orbital and dipolar parts, and isn't given as a value. At Sb in Pd₂MnSb it was 15% too large (Phys. Rev. C 13, OSTI 7362589).", "The isomer shift is against CaSnO₃ or SnO₂, from the density at the nucleus by a straight line that is fitted to the measured shifts of 27 sites. How well it ranks similar crystals hasn't been tested.", "Spin–orbit coupling is left out, which can move the gradients at and beside Sn. In our tests it moved some heavy elements' by next to nothing, and Bi's in Bi₂Se₃ by over half.", "The gradients are those of the magnetic state, whose order, uneven filling of the orbitals or slight distortion can give a site a gradient or an asymmetry that the structure's symmetry forbids.", "The remaining notes are on the crystal's structure and ground state.", "r²SCAN puts the magnetic metals Cr, Fe and Co too low in energy beside many of their compounds, so one that has been made can seem unstable, most of all where that element is among its competing phases. r²SCAN puts grey tin, the reference for Sn, about 0.1 eV per atom too far below white tin, the metal (against the real difference in Mehl et al., arXiv:2010.07168). So a metal's formation energy can be about 0.1 eV too high for each Sn atom, as our fit to measured intermetallics also finds, with a wide scatter. That changes its energy above the hull only where elemental Sn is a competing phase.", "r²SCAN can give a metal moments that are too large, or that the real one lacks, and can choose the wrong order."], "values": {"sites": {"Sn1": {"isomer_shift_mm_per_s": 1.63, "quadrupole_splitting_mm_per_s": 1.09, "Vzz_1e21_V_per_m2": -13.1, "asymmetry": 0, "Vzz_axis": "along c", "contact_hyperfine_field_T": null}, "Sn2": {"isomer_shift_mm_per_s": 1.87, "quadrupole_splitting_mm_per_s": 1.74, "Vzz_1e21_V_per_m2": -21.0, "asymmetry": 0, "Vzz_axis": "along c", "contact_hyperfine_field_T": null}, "Sn3": {"isomer_shift_mm_per_s": 1.83, "quadrupole_splitting_mm_per_s": 0.39, "Vzz_1e21_V_per_m2": -4.65, "asymmetry": 0, "Vzz_axis": "along c (along its bonds to Sn and Y)", "contact_hyperfine_field_T": null}}, "mean_isomer_shift_mm_per_s": 1.78}, "structure": {"cell": {"a": 5.421, "c": 8.954}, "sites": [["Y", "1a", 0, 0, 0], ["Fe", "6i", 0.5, 0, 0.2474], ["Sn", "2c", "1/3", "2/3", 0], ["Sn", "2d", "1/3", "2/3", 0.5], ["Sn", "2e", 0, 0, 0.3367]], "relaxed_in": "r²SCAN", "starting_structure": "a guess, made by putting other elements into another crystal's structure, and relaxing or resizing it with learned potentials"}, "ground_state": {"method": "r²SCAN", "program": "dft", "energy_above_hull_meV_per_atom": 71, "magnetic_order": "antiferromagnetic"}, "notes_on_the_results": {"notes": ["At Sn1 the calculation gives a contact hyperfine field of zero.", "At Sn2 the calculation gives a contact hyperfine field of zero.", "At Sn3 the calculation gives a contact hyperfine field of size 53.4 T.", "By Löwdin's projections, Sn1's valence shell holds 1.37 s and 3.14 p electrons, of which the p orbital along the axis of Vzz holds 1.19 electrons, and the two across it 0.98 each on average; Sn2's valence shell holds 1.49 s and 2.87 p electrons, of which the p orbital along the axis of Vzz holds 1.18 electrons, and the two across it 0.85 each on average; Sn3's valence shell holds 1.47 s and 3.03 p electrons, of which the p orbital along the axis of Vzz holds 0.99 electrons, and the two across it 1.02 each on average. These counts move charge from anions to cations, so they compare only between sites with like neighbours, and to about 0.03 electron. In our tests such counts followed large changes of a gradient, but not always those of about 10%. In a few test crystals an s electron was worth about +3.6 mm/s of shift, and a p electron −0.4."]}, "run_times": {"this_property": ["r²SCAN single point with electric field gradients, 2 runs (13 atoms, spin-polarised): 1.7 min (486 k-points) and 2.0 min (1,008 k-points) on 16 vCPUs (Intel Xeon).", "r²SCAN single point (13 atoms, 486 k-points, spin-polarised): 91 s on 16 vCPUs (Intel Xeon).", "Together these used 83 vCPU-minutes."]}}